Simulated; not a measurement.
{"formula": "LiV2O4", "space_group": "R-3m", "property": "Bader charges", "method": {"name": "r²SCAN+U (U = 1 eV on V), with Bader's analysis of the density", "program": "our DFT code", "known_error": "In our tests on over 100 crystals, our DFT code's and VASP's mean charges of an element differed by 0.01 e in the median, and by about 0.3 e at most, in perchlorates, where our DFT code's match a calculation with all the electrons."}, "notes": ["A Bader charge is not an oxidation state: in a salt it's usually smaller, and in an alloy it also counts how the atoms share the space.", "Our own script averages the atoms' charges, and gives any maximum of the density on a bond between two like atoms of a non-metal or metalloid to those atoms.", "Electrons between the atoms, as in an electride, count as an atom's unless the density has a maximum there.", "The remaining notes are on the crystal's structure and ground state.", "r²SCAN+U can choose the wrong magnetic order, or give one to a crystal that really has none.", "With a U, an order of the d orbitals can distort a crystal far more than it really does."], "caution": "The crystal's structure or ground state is in some doubt; see the notes after the results.", "values": {"mean_charges_e": {"Li": 0.9, "V": 2.07, "O": -1.26}, "mean_basin_volumes_Å3": {"Li": 3.0, "V": 7.2, "O": 13.1}}, "structure": {"cell": {"a": 5.849, "c": 14.155}, "sites": [["Li", "6c", 0, 0, 0.3753], ["V", "3a", 0, 0, 0], ["V", "9d", 0.5, 0, 0.5], ["O", "6c", 0, 0, 0.2394], ["O", "18h", 0.1523, 0.8477, 0.0872]], "relaxed_in": "r²SCAN+U (U = 1 eV on V)", "starting_structure": "a measured one from the Crystallography Open Database"}, "ground_state": {"method": "r²SCAN+U", "program": "our DFT code", "energy_above_hull_meV_per_atom": 25, "magnetic_order": "ferromagnetic"}, "notes_on_the_results": {"notes": ["The remaining notes are on the crystal's structure and ground state.", "The crystal's structure is within 0.1 Å of space group Fd-3m.", "The crystal's relaxation began in space group Fd-3m with 14 atoms in the primitive cell, and didn't keep that symmetry.", "The V ions lie on a symmetry axis and, by a rough count from the net moment, may have their d level partly filled, and no run started from a Jahn–Teller distortion that alternates from ion to ion. So r²SCAN+U could have missed a gap that needs such a distortion, or an order of the orbitals or charges.", "The crystal comes out as a metal with its U, which suits insulators: a U favours moments, and an order of charges or orbitals that would open a gap can be missed."]}, "run_times": {"this_property": ["Our DFT code, r²SCAN+U single point with Bader charges (14 atoms, 9×9×9 k-mesh, spin-polarised): 26 s on 16 vCPUs (AMD EPYC)."]}}